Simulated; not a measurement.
{"formula": "MgNiF5", "space_group": "P2_1/c", "property": "band gap and magnetic moments under pressure", "method": {"name": "r²SCAN+U (U = 2.4 eV on Ni), from cells of slightly less and more volume with the shape and atoms relaxed, at 0 K", "program": "dft", "known_error": "In our tests of r²SCAN on nine mostly stiff crystals without moments, the gap's dE/d ln V was on average 1.0 eV from the measured one and its dE/dP 7 meV per GPa, though a soft crystal's error per GPa can be many times that, and those tests say nothing of a magnet's slopes."}, "notes": ["The remaining notes are on the crystal's structure and ground state.", "In our tests on five chlorides and bromides, the gap in r²SCAN with a U was up to 1.5 eV too narrow. We have tested no fluoride, whose gap may be several eV too narrow.", "r²SCAN+U can choose the wrong magnetic order, or give one to a crystal that really has none."], "caution": "Some of these results are doubtful; see the notes after them.", "values": {"gap_slope_with_pressure_meV_per_GPa": 10.5, "gap_slope_with_log_volume_eV": -0.72, "least_direct_gap_slope_with_log_volume_eV": -0.71, "log_moment_slope_with_log_volume": 0.38, "hydrostatic_bulk_modulus_GPa": 68.4}, "structure": {"cell": {"a": 4.872, "b": 9.286, "c": 7.429, "beta": 110.76}, "sites": [["Mg", "4e", 0.0326, 0.0141, 0.2338], ["Ni", "4e", 0.383, 0.2427, 0.625], ["F", "4e", 0.0711, 0.1243, 0.599], ["F", "4e", 0.1407, 0.1093, 1.0094], ["F", "4e", 0.3034, 0.6436, 0.3444], ["F", "4e", 0.3353, 0.1686, 0.3623], ["F", "4e", 0.3855, 0.5997, 0.7556]], "relaxed_in": "r²SCAN+U (U = 2.4 eV on Ni)", "starting_structure": "a calculated one from the Materials Project"}, "ground_state": {"method": "r²SCAN+U", "program": "dft", "energy_above_hull_meV_per_atom": 44, "band_gap_eV": 1.65, "magnetic_order": "antiferromagnetic"}, "notes_on_the_results": {"notes": ["With 2% less and more volume (steps of 0.02 in ln V), and the shape and atoms relaxed, in the same magnetic order, the pressure changes by +1.40 and −1.34 GPa, which is a bulk modulus of 68.4 GPa. Each 1% of volume changes a by 0.45%, b by 0.08% and c by 0.44%, and the angles too.", "The r²SCAN+U gap changes by +14 meV when squeezed and by −15 meV when stretched, so dE/d ln V is −0.72 eV and dE/dP is 10.5 meV per GPa.", "The least direct gap changes by +13 meV when squeezed and by −15 meV when stretched, so its dE/d ln V is −0.71 eV and its dE/dP is 10.4 meV per GPa.", "The integral of the spin density's size, which is 0.17 μB per atom, changes by −0.73% when squeezed and by +0.80% when stretched, so d ln m/d ln V is 0.38.", "A slope of under 1 eV in the volume is within the method's error, so even its sign is unsure."]}, "run_times": {"this_property": ["r²SCAN+U relaxation in a fixed cell, 7 runs (28 atoms, 120 k-points, spin-polarised): from 35 s (3 steps) to 3.6 min (5 steps) on 16 vCPUs, summing to 13 min.", "r²SCAN+U single point with band energies, 3 runs (28 atoms, 120 k-points, spin-polarised): from 26 s to 63 s (both of those: bands at 66 k-points) on 16 vCPUs, summing to 1.9 min.", "Together these used 4.1 vCPU-hours."]}}